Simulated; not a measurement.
{"formula": "Sr3Au4Zn2", "space_group": "C2/m", "property": "relaxed structure and formation energy", "method": {"name": "r²SCAN", "program": "dft", "known_error": "On alloys and other crystals with few anions or none in our tests, it missed measured formation enthalpies by 0.05 eV per atom and volumes by 1.5% on average. Its competing phases and elements may have used any of our builds. Put on one zero, their energies agreed within 0.13 meV per atom in nine of ten, but about one magnetic run in fifty ended in another state."}, "notes": ["A learned potential took the relaxation's first steps, and DFT finished it. No distortion of lower symmetry was looked for, except any that an order of spins or orbitals brings, so the crystal may be unstable against one.", "The values with spin–orbit coupling rest on a further run, with no atom moved. All the others leave it out.", "The hull is built from a list of measured and predicted phases of these elements, in the same method. Most of those were relaxed by a learned potential and then loosely by DFT, which in a few left the potential's cell as it was.", "In our tests the cohesive energies of 22 transition metals missed by 0.4 eV per atom on average, and a compound carries its elements' errors in proportion.", "The states at the Fermi level are averaged over about 0.1 eV.", "A label such as Sr1 counts that element's sites, in the structure's order.", "The formation energy is relative to fcc Sr (ferromagnetic in r²SCAN, unlike the real metal; the moments lower that metal by about 8 meV per Sr atom), fcc Au and hcp Zn.", "Our list of phases has no other structure of this formula, so none was compared."], "structure": {"cell": {"a": 11.284, "b": 4.622, "c": 9.022, "beta": 110.29}, "sites": [["Sr", "2a", 0, 0, 0], ["Sr", "4i", 0.3629, 0, 0.31], ["Au", "4i", 0.0971, 0, 0.4156], ["Au", "4i", 0.2818, 0, 0.9258], ["Zn", "4i", 0.3359, 0, 0.6666]], "relaxed_in": "r²SCAN", "before_relaxation": {"source": "a calculated one from the Alexandria database", "space_group": "C2/m", "cell": {"a": 11.315, "b": 4.714, "c": 9.079, "beta": 110.08}, "sites": [["Sr", "2a", 0, 0, 0], ["Sr", "4i", 0.3622, 0, 0.3098], ["Au", "4i", 0.0955, 0, 0.4149], ["Au", "4i", 0.2815, 0, 0.9266], ["Zn", "4i", 0.3355, 0, 0.6644]]}}, "values": {"formation_energy_eV_per_atom": -0.691, "energy_above_hull_meV_per_atom": 0, "cohesive_energy_eV_per_atom": 3.14, "band_gap_eV": 0.0, "states_at_fermi_level_per_eV_per_atom": 0.46, "unenhanced_sommerfeld_coefficient_mJ_per_K2_per_mol_of_atoms": 1.08, "density_g_per_cm3": 8.89, "volume_Å3_per_atom": 24.52, "magnetic_order": "none", "formation_energy_with_spin_orbit_eV_per_atom": -0.694, "band_gap_with_spin_orbit_eV": 0.0, "states_at_fermi_level_with_spin_orbit_per_eV_per_atom": 0.47, "dimensions_of_bonding": 3, "is_polar": false, "nearest_neighbours_Å": {"Au–Zn": 2.61, "Sr–Au": 3.18}, "neighbours": {"Sr1": "8 Au (4 at 3.27, 2 at 3.47 and 2 at 3.52 Å) and 4 Zn at 3.74 Å", "Sr2": "8 Au at 3.18 to 3.45 Å, 4 Zn (2 at 3.28, 1 at 3.33 and 1 at 3.34 Å) and 1 Sr at 3.74 Å", "Au1": "3 Zn (2 at 2.62 and 1 at 2.86 Å), 1 Au at 3.07 Å and 6 Sr at 3.30 to 3.52 Å", "Au2": "1 Zn at 2.61 Å, 2 Au at 2.88 Å and 6 Sr at 3.18 to 3.47 Å", "Zn": "4 Au (1 at 2.61, 2 at 2.62 and 1 at 2.86 Å) and 6 Sr at 3.28 to 3.74 Å"}, "shortest_distances_of_other_pairs_Å": {"Zn–Zn": 3.75}, "lowest_mixture_of_other_formulas": [{"formula": "Sr2Au3Zn", "space_group": "Fmmm", "share_of_atoms": 0.444, "formation_energy_eV_per_atom": -0.715, "structure_is_from": "Alexandria"}, {"formula": "Sr3Au4Zn4", "space_group": "Immm", "share_of_atoms": 0.407, "formation_energy_eV_per_atom": -0.598, "structure_is_from": "OQMD"}, {"formula": "SrAu", "space_group": "P2_1/m", "share_of_atoms": 0.148, "formation_energy_eV_per_atom": -0.822, "structure_is_from": "the Materials Project"}], "energy_above_that_mixture_meV_per_atom": -8}, "notes_on_the_results": {"notes": ["The relaxed crystal is itself among the listed phases, one from OQMD.", "No lower state came from starting with parallel spins."]}, "run_times": {"relaxation_and_ground_state": ["The learned potential PET-MAD, first guess at the structure, which DFT may not use (9 atoms): 20 s on 4 vCPUs (AMD EPYC).", "r²SCAN single point, 2 runs (9 atoms): 15 s (180 k-points, light settings) and 16 s (50 k-points, spin-polarised) on 4 vCPUs (AMD EPYC).", "r²SCAN single point, 3 runs (9 atoms): from 9 s to 14 s (both of those: 180 k-points, spin-polarised, light settings) on 16 vCPUs (AMD EPYC), summing to 36 s.", "r²SCAN relaxation, 2 runs (9 atoms): 11 s (192 k-points, 4 steps) and 31 s (480 k-points, 5 steps) on 16 vCPUs (AMD EPYC).", "r²SCAN single point with band energies (9 atoms, 240 k-points, bands at 264 k-points): 24 s on 16 vCPUs (AMD EPYC).", "r²SCAN single point with density of states (9 atoms, 100 k-points, 800-point k-mesh for the density of states): 18 s on 16 vCPUs (AMD EPYC).", "r²SCAN+SOC single point with density of states (9 atoms, 100 k-points, 800-point k-mesh for the density of states): 43 s on 16 vCPUs (AMD EPYC).", "Together these used 47 vCPU-minutes."]}}